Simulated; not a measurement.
{"formula": "CrPd4Cu3", "space_group": "P4/mmm", "property": "relaxed structure and formation energy", "method": {"name": "r²SCAN", "program": "dft", "known_error": "On magnetic metals in our tests, it missed measured formation enthalpies by 0.08 eV per atom and volumes by 2% on average. Its competing phases and elements may have used any of our builds. Put on one zero, their energies agreed within 0.13 meV per atom in nine of ten, but about one magnetic run in fifty ended in another state."}, "notes": ["A learned potential took the relaxation's first steps, and DFT finished it. No distortion of lower symmetry was looked for, except any that an order of spins or orbitals brings, so the crystal may be unstable against one.", "The hull is built from a list of measured and predicted phases of these elements, in the same method. Most of those were relaxed by a learned potential and then loosely by DFT, which in a few left the potential's cell as it was.", "In our tests the cohesive energies of 22 transition metals missed by 0.4 eV per atom on average, and a compound carries its elements' errors in proportion.", "The states at the Fermi level are averaged over about 0.1 eV.", "A label such as Cu1 counts that element's sites, in the structure's order.", "The formation energy is relative to antiferromagnetic bcc Cr, fcc Pd (ferromagnetic in r²SCAN, unlike the real metal; the moments lower that metal by about 10 meV per Pd atom) and fcc Cu.", "Our list of phases has no other structure of this formula, so none was compared.", "r²SCAN puts the magnetic metals Cr, Fe and Co too low in energy beside many of their compounds, so one that has been made can seem unstable, most of all where that element is among its competing phases. In our tests, the formation energies of CoSb, Co₂P, Zr₂Co, HfCo₂, FeGe, FeSi and Cr₃Si lay about 0.1 to 0.2 eV per atom above measured ones, but those of Pt's alloys with Cr or Fe (CrPt₃, FePt, FePt₃ and Fe₃Pt) lay about as far below.", "r²SCAN can give a metal moments that are too large, or that the real one lacks, and can choose the wrong order."], "caution": "Some of these results are doubtful; see the notes after them.", "structure": {"cell": {"a": 4.177, "c": 6.223}, "sites": [["Cr", "1a", 0, 0, 0], ["Pd", "4i", 0, 0.5, 0.2543], ["Cu", "1b", 0, 0, 0.5], ["Cu", "1c", 0.5, 0.5, 0], ["Cu", "1d", 0.5, 0.5, 0.5]], "relaxed_in": "r²SCAN", "before_relaxation": {"source": "a calculated one from the Alexandria database", "space_group": "Pmma", "cell": {"a": 8.762, "b": 5.757, "c": 4.452}, "sites": [["Cr", "2a", 0, 0, 0], ["Pd", "4h", 0, 0.251, 0.5], ["Pd", "4k", 0.25, 0.2519, 0.086], ["Cu", "2b", 0, 0.5, 0], ["Cu", "2e", 0.25, 0, 0.5872], ["Cu", "2f", 0.25, 0.5, 0.593]]}}, "values": {"formation_energy_eV_per_atom": -0.135, "energy_above_hull_meV_per_atom": 0, "cohesive_energy_eV_per_atom": 4.08, "band_gap_eV": 0.0, "states_at_fermi_level_per_eV_per_atom": 0.48, "unenhanced_sommerfeld_coefficient_mJ_per_K2_per_mol_of_atoms": 1.13, "density_g_per_cm3": 10.22, "volume_Å3_per_atom": 13.57, "magnetic_order": "antiferromagnetic", "kind_of_order_is_decided_in_this_method": true, "net_moment_μB_per_formula_unit": 0.0, "dimensions_of_bonding": 3, "is_polar": false, "nearest_neighbours_Å": {"Pd–Cu": 2.59, "Cr–Pd": 2.62}, "neighbours": {"Cr": "8 Pd at 2.62 Å and 4 Cu at 2.95 Å", "Pd": "6 Cu (4 at 2.59 and 2 at 2.62 Å), 2 Cr at 2.62 Å and 5 Pd (4 at 2.95 and 1 at 3.06 Å)", "Cu1": "8 Pd at 2.59 Å and 4 Cu at 2.95 Å", "Cu2": "8 Pd at 2.62 Å and 4 Cr at 2.95 Å", "Cu3": "8 Pd at 2.59 Å and 4 Cu at 2.95 Å"}, "lowest_mixture_of_other_formulas": [{"formula": "Pd3Cu4", "space_group": "R-3", "share_of_atoms": 0.656, "formation_energy_eV_per_atom": -0.121, "structure_is_from": "Alexandria"}, {"formula": "CrPd2", "space_group": "Immm", "share_of_atoms": 0.281, "formation_energy_eV_per_atom": -0.161, "structure_is_by_analogy": true}, {"formula": "CrPd", "space_group": "P4/mmm", "share_of_atoms": 0.062, "formation_energy_eV_per_atom": -0.149, "structure_is_by_analogy": true}], "energy_above_that_mixture_meV_per_atom": -1}, "notes_on_the_results": {"notes": ["The crystal's relaxation moved far from the starting structure.", "The crystal's relaxation began in space group Pmma with 16 atoms in the primitive cell, and ended within 0.03 Å of the higher symmetry of space group P4/mmm."]}, "run_times": {"relaxation_and_ground_state": ["The learned potential PET-OMat, first guess at the structure, which DFT may not use (16 atoms): 12 s on 4 vCPUs (AMD EPYC).", "r²SCAN single point (16 atoms, 48 k-points, spin-polarised): 13 s on 4 vCPUs (AMD EPYC).", "r²SCAN single point, 24 runs (spin-polarised): from 7 s (16 atoms, 144 k-points, light settings) to 75 s (32 atoms, 192 k-points) on 16 vCPUs, summing to 13 min.", "r²SCAN relaxation, 4 runs (spin-polarised): from 28 s (16 atoms, 180 k-points, 7 steps) to 2.9 min (32 atoms, 90 k-points, 8 steps) on 16 vCPUs, summing to 5.8 min.", "r²SCAN single point with band energies (16 atoms, 400 k-points, bands at 196 k-points, spin-polarised): 48 s on 16 vCPUs (AMD EPYC).", "Together these used 5.1 vCPU-hours."]}}